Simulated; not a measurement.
{"formula": "Sc3Ir4Al", "space_group": "Pmmm", "property": "surface energy and work function", "of": {"face": "(0 1 1)", "terminations": ["half a plane of ScIr, with IrAl at 0.99 Å beneath it as cut", "half a plane of ScIr, with ScIr at 1.00 Å and ScIr at 2.01 Å beneath it as cut"]}, "method": {"name": "r²SCAN on a slab", "program": "dft", "known_error": "In our r²SCAN tests, work functions were 0.2 eV too low on average and up to 0.7 (37 faces of 16 crystals), and five elements' mean surface energies within 21% of measurement; compounds' are untested."}, "notes": ["The surface stress is rough: in our test on one face of a metal, it went from 0.8 to 1.9 N/m with the mesh and the thickness.", "The cut leaves half of one plane on each side, and a face that ends in a whole plane can have very different values.", "The slab's two sides differ, so its energy and stress are their means, and any pair of numbers is in the order of the terminations.", "The slab is bare and stoichiometric. A learned potential (PET-OMat) chose its cut and starting positions, from which r²SCAN relaxed it, with its middle held. A reconstruction may have been missed, and no other thickness was tried.", "The values leave out spin–orbit coupling."], "structure": {"cell": {"a": 3.178, "b": 4.454, "c": 8.899}, "sites": [["Sc", "1a", 0, 0, 0], ["Sc", "2r", 0, 0.5, 0.2562], ["Ir", "1f", 0.5, 0.5, 0], ["Ir", "1h", 0.5, 0.5, 0.5], ["Ir", "2s", 0.5, 0, 0.2611], ["Al", "1c", 0, 0, 0.5]], "relaxed_in": "r²SCAN", "starting_structure": "a calculated one from the Alexandria database", "slab": {"atoms": 48, "thickness_A": 11.9, "surface_cell": {"a": 6.36, "b": 9.95, "gamma": 90.0}}}, "values": {"mean_surface_energy_J_per_m2": 2.43, "work_function_eV": [3.47, 3.33], "mean_tensile_surface_stress_averaged_over_directions_N_per_m": 3.1, "outer_atoms_move_out_from_slab_middle_A": [{"Sc": -0.06, "Ir": -0.21}, {"Sc": -0.12, "Ir": -0.24}]}, "ground_state": {"method": "r²SCAN", "program": "dft", "energy_above_hull_meV_per_atom": 26, "magnetic_order": "none"}, "notes_on_the_results": {"notes": ["The cut breaks 28.5 Sc–Ir (2.69 to 2.81 Å), 15.8 Ir–Ir (3.08 to 3.22 Å), 9.5 Ir–Al (2.65 to 2.74 Å), 9.5 Sc–Sc (3.18 to 3.19 Å) and 6.3 Sc–Al (3.11 Å) bonds per nm², for the two new faces together.", "Another cut of this face gives 2.47 J/m², as the mean of its two sides.", "Another cut of this face gives 2.42 J/m²."]}, "run_times": {"this_property": ["The learned potential PET-OMat, first guess at the structure, which DFT may not use (8 atoms): 12 s on 4 vCPUs (Intel Xeon).", "The learned potential PET-OMat, screening and relaxations of candidate slabs, 4 runs (at most 112 atoms): from 23 s (1 face) to 3.0 min (12 faces) on 16 vCPUs, summing to 4.8 min.", "r²SCAN relaxation in a fixed cell, 4 runs (cell with vacuum): from 59 s (16 atoms, 108 k-points, 5 steps) to 7.1 min (48 atoms, 24 k-points, 6 steps) on 16 vCPUs (Intel Xeon), summing to 12 min.", "r²SCAN single point, 6 runs: from 35 s (8 atoms, 1,734 k-points) to 4.1 min (48 atoms, 54 k-points, cell with vacuum) on 16 vCPUs (Intel Xeon), summing to 11 min.", "r²SCAN single point, 3 runs: from 26 s (8 atoms, 1,785 k-points) to 50 s (24 atoms, 119 k-points, cell with vacuum) on 4 vCPUs, summing to 1.9 min.", "r²SCAN relaxation in a fixed cell (24 atoms, 60 k-points, cell with vacuum, 4 steps): 4 s on one H100 GPU.", "Together these used 7.5 vCPU-hours and 4 s of an H100.", "These runs were for 5 cuts of its faces together."]}}